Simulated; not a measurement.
{"formula": "BaLaCuTe3", "space_group": "Pnma", "property": "large polarons", "method": {"name": "r²SCAN+rVV10, by Fröhlich's model and Feynman's solution of it, from the band masses, the Born charges and the vibrations at Γ, with the response to a field in r²SCAN", "program": "dft", "known_error": "In our tests on six simple semiconductors and halides, the electrons' coupling lay within 20% of the value that follows from measurements in five (listed by Devreese, arXiv:cond-mat/0004497) and was half of it in CuCl (whose measured phonon we took from memory), and holes, edges of d or f bands and compounds of Pb, Bi or Po weren't tested."}, "notes": ["Spin–orbit coupling is left out. Where an edge is made of the levels of Te, other than s levels, it can change that carrier's mass severalfold, and the other values change with the mass.", "Masses are in electron masses, at the polar phonons' energy from each band edge, and α is the Fröhlich coupling. The model leaves out short-range forces, which can trap a carrier whatever its α.", "The remaining notes are on the crystal's structure and ground state.", "r²SCAN+rVV10 puts Cu's and Ag's filled d levels too high, so such a compound's gap is typically 0.6 to 1.1 eV too narrow, and can close.", "With spin–orbit coupling a gap in r²SCAN+rVV10 is usually too narrow, so it needn't be nearer the real one than the gap without."], "caution": "Some of these results are doubtful; see the notes after them.", "structure": {"cell": {"a": 11.927, "b": 4.52, "c": 14.762}, "sites": [["Ba", "4c", 0.2247, 0.25, 0.0031], ["La", "4c", 0.4854, 0.25, 0.7601], ["Cu", "4c", 0.2602, 0.25, 0.2835], ["Te", "4c", 0.0912, 0.25, 0.3987], ["Te", "4c", 0.2402, 0.25, 0.6806], ["Te", "4c", 0.4447, 0.25, 0.3844]], "relaxed_in": "r²SCAN+rVV10", "starting_structure": "a measured one from the Crystallography Open Database"}, "values": {"electron_frohlich_coupling": 1.32, "electron_polaron_binding_meV": 23, "electron_polaron_mass_m_e": 0.71, "hole_frohlich_coupling": 1.32, "hole_polaron_binding_meV": 23, "hole_polaron_mass_m_e": 0.78, "mean_longitudinal_polar_phonon_meV": 17}, "ground_state": {"method": "r²SCAN+rVV10", "program": "dft", "energy_above_hull_meV_per_atom": 0, "magnetic_order": "none"}, "notes_on_the_results": {"notes": ["ε∞ is 7.75 and ε₀ is 14.5, and 1/ε∞ − 1/ε₀, as a mean over directions, is 0.0599. The longitudinal polar modes that screen most lie between 11 and 22 meV.", "Electrons, at Γ: the conductivity mass is 0.55, and α uses ⟨√m⟩² = 0.59. Summed over the polar modes, α is 1.32, and with a mean phonon of 17 meV the length √(ħ/2mω) is 19.3 Å. The polaron is bound by 23.1 meV, and its mass is 0.71.", "Holes, at Γ: the conductivity mass is 0.59, and α uses ⟨√m⟩² = 0.60, over 2 bands. Summed over the polar modes, α is 1.32, and with a mean phonon of 17 meV the length √(ħ/2mω) is 19.2 Å. The polaron is bound by 23.3 meV, and its mass is 0.78. With the band's anisotropy, the coupling adds to the polaron's mass, to first order, as α = 1.57 would in a round band. By direction and band, the masses run from about 0.20 to 1.4 or more, so one mass stands for them only roughly.", "Each band within 0.12 eV of an edge is calculated out to 0.4 Å⁻¹ from it, and interpolated smoothly between the calculated directions. The conductivity mass is from the carriers' mean squared speed in those bands, by Boltzmann's weights. Their kT is set to two fifths of the phonons' energy, so that a parabolic band's current would be carried at that energy.", "For the coupling and the range of masses, a band is taken as a parabola in each direction, which understates α and the polaron's mass where it flattens further out. Where it doesn't reach the phonons' energy, the parabola is fitted where it comes nearest to that, and is rough. In the coupling, a split-off band counts by its Boltzmann factor at 300 K, or is left out if it's over 0.04 eV away and flat in some direction. A polaron's mass is the conductivity mass times the factor that Feynman's whole solution gives for the ellipsoid that best fits its band.", "With so narrow a calculated gap, ε∞ and a light band's mass can be far off, and the polarons' values with them.", "The remaining notes are on the crystal's structure and ground state.", "The ground state's band edges weren't searched for again with spin–orbit coupling, so its gap with that may be too wide."]}, "run_times": {"this_property": ["r²SCAN+rVV10 finite-difference Γ-point phonons with their ground state (24 atoms, 40 k-points): 8.2 min on 16 vCPUs (AMD EPYC).", "r²SCAN DFPT permittivity and Born charges with their ground state (24 atoms, 40 k-points, further k-points of its own for the field's response): 3.2 min on 16 vCPUs (AMD EPYC).", "r²SCAN+rVV10 single point with band energies (24 atoms, 40 k-points, bands at 56 k-points): 68 s on 16 vCPUs (AMD EPYC).", "Together these used 3.3 vCPU-hours."]}}